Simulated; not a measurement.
{"formula": "Nb2Ir2GaBi", "space_group": "I-42d", "property": "Bader charges", "method": {"name": "r²SCAN, with Bader's analysis of the density", "program": "our DFT code", "known_error": "In our tests on over 100 crystals, our DFT code's and VASP's mean charges of an element differed by 0.01 e in the median, and by about 0.3 e at most, in perchlorates, where our DFT code's match a calculation with all the electrons."}, "notes": ["A Bader charge is not an oxidation state: in a salt it's usually smaller, and in an alloy it also counts how the atoms share the space.", "Our own script averages the atoms' charges, and gives any maximum of the density on a bond between two like atoms of a non-metal or metalloid to those atoms.", "The values leave out spin–orbit coupling.", "The remaining notes are on the crystal's structure and ground state.", "In an intermetallic compound, boride, carbide or silicide of a transition metal, the gap in r²SCAN can be too wide as well as too narrow."], "structure": {"cell": {"a": 6.174, "c": 12.308}, "sites": [["Nb", "8c", 0, 0, 0.2432], ["Ir", "8d", 0.2352, 0.25, 0.125], ["Ga", "4a", 0, 0, 0], ["Bi", "4b", 0, 0, 0.5]], "relaxed_in": "r²SCAN", "starting_structure": "a calculated one from the Open Quantum Materials Database"}, "values": {"mean_charges_e": {"Nb": 1.4, "Ir": -1.62, "Ga": 0.37, "Bi": 0.07}, "mean_basin_volumes_Å3": {"Nb": 15.1, "Ir": 24.2, "Ga": 15.2, "Bi": 23.5}}, "ground_state": {"method": "r²SCAN", "program": "our DFT code", "energy_above_hull_meV_per_atom": 30, "magnetic_order": "none"}, "run_times": {"this_property": ["Our DFT code, r²SCAN single point with Bader charges (12 atoms, 200 k-points): 51 s on 4 vCPUs (Intel Xeon)."]}}